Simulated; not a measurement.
{"material": "amorphous Bi₅₅Pb₂₇Si₁₈ oxide", "family": "optical oxide films and glasses", "design": {"base": "Bi", "second": "Pb", "second_percent": 27, "third": "Si", "third_percent": 18, "fourth": null, "fourth_percent": 0}, "nominal_atomic_percent": {"Bi": 22.4, "O": 59.27, "Pb": 11.0, "Si": 7.33}, "method": "The learned potential PET-MAD-S 1.6 cooled 6 melts of about 98 atoms (starting temperature 3600 to 4200 K) at 79 to 91 K/ps, with its pressure corrected to DFT's, to 45% of their starting temperature, and then to 300 K in a few ps. r²SCAN+rVV10 then relaxed each glass's atoms and volume at 0 K. Springs kept the hot anions from pairing. So fast a quench leaves more disorder than a real glass has, and the composition may really crystallise or unmix. VASP then calculated the cells in r²SCAN+rVV10 at one k-point, without spin. A cell counts as relaxed if no force is over 0.15 eV/Å. A learned potential proposes how the ions follow a strain or a field, and directions in which it slides are pinned. That can leave one cell's modulus a fifth too high. The moduli are Voigt's averages, an upper bound. Neighbours are counted within 1.32 times the cation's usual distance to its three nearest anions, and their means are over the cations. The mean bond length averages each kind of bond's median. The formation energy is from the elements' crystals and molecules, whose runs had their own cutoff and k-meshes, with no correction. The electrons' responses are plain r²SCAN's. ε∞ and the Born charges are from our DFT code, by perturbation theory on a 3×3×3 mesh, and the ions' part of κ from its r²SCAN+rVV10 forces at one k-point. For the charges and the ions' part, our DFT code first relaxed each cell's atoms and volume again, in r²SCAN+rVV10. ε∞, the other values and any relaxed structure shown are of the cells as VASP had relaxed them. The spectrum is VASP's, of independent electrons on a 2×2×2 mesh, with the empty bands raised by HSE06's shift. Tauc's line is fitted where α is 30,000 to 200,000 per cm, and no gap is given where it ends well below the cells' lowest transitions. The index is at 633 nm, from our DFT code's ε∞, with that spectrum's dispersion.", "check_against_measurements": {"summary": "Against measurements on dense films and bulk glasses of oxides and oxynitrides, this method's mean error, and its root-mean-square error in a change, were: density 1% low and 5% (45 cases); Young's modulus 18% low and 21% (29 cases); index 1% high and 3% (34 cases); dielectric constant κ 3% low and 37% (76 cases); Tauc gap 13% low and 23% (31 cases, and 1 with no value). Over amorphous materials of all sorts, they were 1% high and 2% for 50 bond lengths, and 1% high and 13% for 53 coordination numbers. No formation energy or thermal conductivity was compared. Those cases had ε∞, the Born charges and the forces from VASP, so the index and κ with our DFT code's haven't been compared with measurements.", "properties": {"density": {"bar": "met", "least_change_taken_as_resolved": "12%"}, "Young's modulus": {"bar": "missed, with an error in a change of 21% (23% among films), against a bar of 11% and 64% for predicting no change", "least_change_taken_as_resolved": "26%"}, "refractive index": {"bar": "missed, with an error in a change of 4.1% among films, against a bar of 3.5% and 19% for predicting no change", "least_change_taken_as_resolved": "7%"}, "dielectric constant κ": {"bar": "missed, with an error in a change of 37% (45% among films), against a bar of 15% and 90% for predicting no change", "least_change_taken_as_resolved": "57%"}, "Tauc gap": {"bar": "missed, with an error in a change of 23%, against a bar of 9% and 39% for predicting no change", "least_change_taken_as_resolved": "26%"}, "mean bond length": {"bar": "missed, with an error in a change of 2.7% among films, against a bar of 2% and 22% for predicting no change", "least_change_taken_as_resolved": "4%"}, "mean coordination number": {"bar": "missed, with an error in a change of 13% (15% among films), against a bar of 10% and 69% for predicting no change", "least_change_taken_as_resolved": "17%"}}}, "density_g_per_cm3": {"mean": 7.617, "standard_error": 0.084, "cells": 6}, "youngs_modulus_gpa": {"mean": 41.257, "standard_error": 1.876, "cells": 6}, "refractive_index": {"mean": 2.218, "standard_error": 0.018, "cells": 4}, "static_dielectric_constant": {"mean": 19.847, "standard_error": 0.891, "cells": 4}, "tauc_gap_ev": {"mean": 3.351, "standard_error": 0.013, "cells": 4}, "mean_coordination": {"mean": 4.658, "standard_error": 0.041, "cells": 6}, "mean_bond_length_angstrom": {"mean": 2.198, "standard_error": 0.009, "cells": 6}, "formation_energy_ev_per_atom": {"mean": -1.663, "standard_error": 0.01, "cells": 6}, "reuss_lower_bound_on_youngs_modulus_gpa": 37.197, "neighbours": {"Bi": {"O": {"number": 4.902, "median_distance_angstrom": 2.263}}, "O": {"Bi": {"number": 1.854, "median_distance_angstrom": 2.263}, "Pb": {"number": 0.857, "median_distance_angstrom": 2.38}, "Si": {"number": 0.493, "median_distance_angstrom": 1.638}}, "Pb": {"O": {"number": 4.6, "median_distance_angstrom": 2.38}}, "Si": {"O": {"number": 4.0, "median_distance_angstrom": 1.638}}}, "spectrum": {"note": "Near and below the gap it includes the defect states that so fast a quench leaves.", "photon_energy_ev": [2.4, 2.9, 3.4, 3.9, 4.4, 4.9, 5.4, 5.9, 6.4], "epsilon_2": [0.0, 0.0, 0.071, 0.838, 2.419, 3.943, 4.957, 5.638, 5.782]}, "notes_on_the_results": {"remarks": ["Cell 4's response to a field is kept, but is doubtful. Our DFT code's relaxation rearranged it, moving an atom by 1.2 Å, so the ions' part of its κ is of a different structure from its other values.", "HSE06's highest filled and lowest empty levels at Γ, which may be a defect's, lie 3.12, 3.45, 3.58, 3.23 eV apart in the cells. It puts the six levels on each side of the gap 0.69 eV further apart, on average, than r²SCAN does.", "Tauc's line is fitted to the cells' mean r²SCAN spectrum of independent electrons, raised by that much, where α is 30,000 to 200,000 cm⁻¹. α first reaches 10,000 cm⁻¹ at 3.55 eV and 100,000 cm⁻¹ at 4.10 eV.", "The cells' own indices are 2.241, 2.168, 2.245, 2.217, and those cells' mean density is 7.522 g/cm³."]}, "run_times": ["r²SCAN response to a field in our DFT code, 8 runs (98 to 101 atoms): 37 to 45 s each on one H100.", "r²SCAN+rVV10 relaxation in our DFT code, 4 runs (98 to 101 atoms): 150 to 216 s each on 8 vCPUs (AMD EPYC).", "r²SCAN+rVV10 force constants in our DFT code, along moves proposed by the learned potential PET-MAD-S 1.6, 4 runs (98 to 101 atoms): 189 to 487 s each on 8 vCPUs (AMD EPYC, Intel Xeon)."]}